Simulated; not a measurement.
{"series": "Binding of NH₂OH, to give Hg(II) with n × hydroxylamine, at a net charge of +2", "what_changes": "the number of ligands, n", "about": "These values are gathered from the members' own records, and the series may have further members that aren't given here. A pair of members is compared in the methods that have both. The methods disagree on it if two put it in opposite orders, each by more than any stated margin, and it's otherwise too close to tell if one is within that margin. Signs are counted likewise. A percentage is null where the mean size is within the margin. Agreement between methods doesn't show that they're right.", "quantities": [{"quantity": "log₁₀ K of binding, with 12 outer waters", "methods_and_checks": ["Single points in def2-TZVPD and SMD water, with any CCSD(T) in a local approximation (DLPNO) and near its basis limit, on B3LYP-D4's structures and vibrations of the lowest forms that a learned potential proposed, at 25 °C. Any CCSD(T) has ωB97M-V's outer waters. All methods share their arrangements, which scatter by about 6 kJ/mol a solute, so small differences between members may be chance. Against 553 binding constants that were measured, or follow from measured constants, ωB97M-V's values with 12 outer waters were 2.5 powers of ten off on average (50% of their mean size), with a mean error of +1.8. The other methods' average misses were: PBE0-D3(BJ) 3.3, r²SCAN-D4 2.9, CCSD(T) 2.5 (on 131). Between like-charged cases that differ only in the ion or the ligand, the 2741 changes were off by 67% of their measured mean size, and 92% of the 1754 of a power of ten or more had the right sign. Within one oxidation state, the 2708 changes were off by 67% of their measured mean size, and 92% of the 1736 of a power of ten or more had the right sign. The check of ωB97M-V, whose marks were 2 powers of ten, 50% and 85%, was missed."], "members": [{"member": "n = 1", "note": "[Hg(H₂O)₆]²⁺ + NH₂OH ⇌ [Hg(NH₂OH)(H₂O)₅]²⁺ + H₂O.", "ωB97M-V": 5.7, "PBE0-D3(BJ)": 7.6, "r²SCAN-D4": 6.6, "CCSD(T)": 6.8}, {"member": "n = 2", "note": "[Hg(NH₂OH)(H₂O)₅]²⁺ + NH₂OH ⇌ [Hg(NH₂OH)₂(H₂O)₂]²⁺ + 3 H₂O.", "ωB97M-V": 3.9, "PBE0-D3(BJ)": 6.9, "r²SCAN-D4": 5.7}], "agreement": {"margin": 0.5, "all methods": {"on_each_member's_sign": {"agree": 2, "disagree": 0}, "on_each_pair's_order": {"agree": 1, "disagree": 0}}, "PBE0-D3(BJ) against ωB97M-V": {"on_each_member's_sign": {"agree": 2, "disagree": 0}, "on_each_pair's_order": {"agree": 1, "disagree": 0}, "mean_difference": 2.45, "mean_absolute_difference_as_percent_of_the_mean_size": 51.0, "mean_absolute_difference_in_changes_between_members_as_percent_of_their_mean_size": 61.1}, "r²SCAN-D4 against ωB97M-V": {"on_each_member's_sign": {"agree": 2, "disagree": 0}, "on_each_pair's_order": {"agree": 1, "disagree": 0}, "mean_difference": 1.35, "mean_absolute_difference_as_percent_of_the_mean_size": 28.1, "mean_absolute_difference_in_changes_between_members_as_percent_of_their_mean_size": 50.0}}}, {"quantity": "log₁₀ K of binding, with no outer waters", "methods_and_checks": ["Single points in def2-TZVPD and SMD water, with any CCSD(T) in a local approximation (DLPNO) and near its basis limit, on B3LYP-D4's structures and vibrations of the lowest forms that a learned potential proposed, at 25 °C. Each species' form was chosen by ωB97M-V, allowing for outer waters, and so needn't be its lowest without them, or in another method. Against 553 binding constants that were measured, or follow from measured constants, ωB97M-V's values with no outer waters were 9.3 powers of ten off on average (185% of their mean size), with a mean error of +9.3. The other methods' average misses were: PBE0-D3(BJ) 10.0, r²SCAN-D4 10.1, LC-ωPBE-D3(BJ) 10.4, CCSD(T) 9.1 (on 188). Between like-charged cases that differ only in the ion or the ligand, the 2741 changes were off by 121% of their measured mean size, and 93% of the 1754 of a power of ten or more had the right sign. Within one oxidation state, the 2708 changes were off by 120% of their measured mean size, and 93% of the 1736 of a power of ten or more had the right sign. The check of ωB97M-V, whose marks were 2 powers of ten, 50% and 85%, was missed."], "members": [{"member": "n = 1", "note": "[Hg(H₂O)₆]²⁺ + NH₂OH ⇌ [Hg(NH₂OH)(H₂O)₅]²⁺ + H₂O.", "ωB97M-V": 5.5, "PBE0-D3(BJ)": 7.2, "r²SCAN-D4": 6.6, "LC-ωPBE-D3(BJ)": 6.6, "CCSD(T)": 6.6}, {"member": "n = 2", "note": "[Hg(NH₂OH)(H₂O)₅]²⁺ + NH₂OH ⇌ [Hg(NH₂OH)₂(H₂O)₃]²⁺ + 2 H₂O.", "ωB97M-V": 7.5, "PBE0-D3(BJ)": 10.3, "r²SCAN-D4": 9.0, "LC-ωPBE-D3(BJ)": 9.7, "CCSD(T)": 10.3}], "agreement": {"margin": 0.5, "all methods": {"on_each_member's_sign": {"agree": 2, "disagree": 0}, "on_each_pair's_order": {"agree": 1, "disagree": 0}}, "PBE0-D3(BJ) against ωB97M-V": {"on_each_member's_sign": {"agree": 2, "disagree": 0}, "on_each_pair's_order": {"agree": 1, "disagree": 0}, "mean_difference": 2.25, "mean_absolute_difference_as_percent_of_the_mean_size": 34.6, "mean_absolute_difference_in_changes_between_members_as_percent_of_their_mean_size": 55.0}, "r²SCAN-D4 against ωB97M-V": {"on_each_member's_sign": {"agree": 2, "disagree": 0}, "on_each_pair's_order": {"agree": 1, "disagree": 0}, "mean_difference": 1.3, "mean_absolute_difference_as_percent_of_the_mean_size": 20.0, "mean_absolute_difference_in_changes_between_members_as_percent_of_their_mean_size": 20.0}, "LC-ωPBE-D3(BJ) against ωB97M-V": {"on_each_member's_sign": {"agree": 2, "disagree": 0}, "on_each_pair's_order": {"agree": 1, "disagree": 0}, "mean_difference": 1.65, "mean_absolute_difference_as_percent_of_the_mean_size": 25.4, "mean_absolute_difference_in_changes_between_members_as_percent_of_their_mean_size": 55.0}, "CCSD(T) against ωB97M-V": {"on_each_member's_sign": {"agree": 2, "disagree": 0}, "on_each_pair's_order": {"agree": 1, "disagree": 0}, "mean_difference": 1.95, "mean_absolute_difference_as_percent_of_the_mean_size": 30.0, "mean_absolute_difference_in_changes_between_members_as_percent_of_their_mean_size": 85.0}}}, {"quantity": "the product's shortest bond from the centre to that ligand, in Å", "methods_and_checks": ["B3LYP-D4 in C-PCM water, with no outer waters. Each species' form was chosen by ωB97M-V, allowing for outer waters, and so needn't be its lowest without them, or in another method."], "members": [{"member": "n = 1", "note": "In [Hg(NH₂OH)(H₂O)₅]²⁺.", "B3LYP-D4": 2.235}, {"member": "n = 2", "note": "In [Hg(NH₂OH)₂(H₂O)₃]²⁺.", "B3LYP-D4": 2.152}]}]}